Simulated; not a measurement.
{"formula": "LaS", "space_group": "Fm-3m", "property": "a structure, formation energy and energy above competing phases from up to four learned potentials", "method": {"name": "a look by learned potentials, starting from the crystal as relaxed in r²SCAN+rVV10", "program": "UPET 0.3.1; MACE 0.3.16; ASE 3.30", "run_in": "the learned potential PET-MAD", "as_run": ["Learned potentials relaxed the crystal again, with its symmetry kept, so the structure and all values here come from their relaxations and not from DFT's. They give no moments and no gap. This is PET-MAD's structure."], "in_general": "Up to four learned potentials, and not DFT, relax the crystal, its elements and its likeliest competing phases: PET-MAD 1.6 and PET-OMATPES, which learned r²SCAN, and PET-OMat and MACE-MPA-0, which learned PBE. The first that suits it gives the values. None has dispersion or tells magnetic orders apart. For nine in ten dense, nonmagnetic crystals, volume was within 1% of r²SCAN's, and energy above competing phases within 25 meV per atom. ASE relaxes each structure, and our own scripts compare their energies. A gas is taken as a solid, with a fixed correction to r²SCAN's gas in the potentials that learned that functional."}, "notes": ["potential | learned from | space group | volume (Å³ per atom) | formation energy (eV per atom) | height above the lowest mixture (meV per atom)", "Fixed settings of the potentials' relaxations of a crystal and its competing phases, unless a run says otherwise: BFGS moves the atoms and the cell together, in steps of up to 0.15 Å, until the forces are under 0.003 eV/Å or ten energies in a row lie within 0.04 meV per atom. It stops after 300 steps, or fewer in a cell of over 20 atoms, and has then settled only if its energy moved by under 2 meV per atom in the last fifth of those steps."], "values": {"volume_in_a_learned_potential_at_its_own_relaxed_structure_in_Å³_per_atom": 25.6, "formation_energy_in_a_learned_potential_at_its_own_relaxed_structures_in_eV_per_atom": -2.418, "energy_above_competing_phases_in_a_learned_potential_at_its_own_relaxed_structures_in_meV_per_atom": -108}, "structure": {"cell": {"a": 5.866}, "sites": [["La", "4a", 0, 0, 0], ["S", "4b", 0.5, 0.5, 0.5]], "relaxed_in": "r²SCAN+rVV10", "starting_structure": "a measured one from the Crystallography Open Database"}, "notes_on_the_results": {"notes": ["Learned potentials relaxed the crystal again, with its symmetry kept, so the structure and all values here come from their relaxations and not from DFT's. They give no moments and no gap. This is PET-MAD's structure.", "Relaxed LaS: space group Fm-3m, 2 atoms in the primitive cell, 25.60 Å³ per atom, 5.54 g/cm³", "{\"group\": \"Fm-3m\", \"cell\": {\"a\": 5.895}, \"sites\": [[\"La\", \"4a\", 0, 0, 0], [\"S\", \"4b\", 0.5, 0.5, 0.5]]}", "Neighbours: La has 6 S at 2.95 Å [LaS₆ octahedron]. S has 6 La at 2.95 Å.", "PET-MAD | r²SCAN | Fm-3m | 25.60 | −2.418 | −108", "PET-OMATPES | r²SCAN | Fm-3m | 25.44 | −2.435 | −138", "PET-OMat | PBE | Fm-3m | 25.39 | −2.156 | −126", "MACE-MPA-0 | PBE | Fm-3m | 25.38 | −2.174 | −118", "Each potential's energies are on its own scale. It relaxed the elements too, and the listed phases that were likeliest to compete: 5 compounds of other formulas. In PET-MAD the energy above these competing phases is −108 meV per atom, which is the height above the mixture.", "In PET-MAD, the lowest mixture is 61% La₆S₅ (from Alexandria, space group C2/m) and 39% La₃S₄ (from the Materials Project, space group I-43d), by atoms. In PET-OMATPES, PET-OMat and MACE-MPA-0, it is 50% La₅S₆ (from Alexandria, space group C2/m) and 50% La₆S₅ (from Alexandria, space group C2/m), by atoms.", "Relaxing the crystal took 2 steps in PET-MAD, 2 steps in PET-OMATPES (from PET-MAD's result), 2 steps in PET-OMat and 2 steps in MACE-MPA-0."]}, "run_times": {"this_calculation": ["The learned potentials MACE-MPA-0, PET-MAD, PET-OMat and PET-OMATPES, relaxation in each, 10 runs: from 13 s (2 atoms) to 1.9 min (32 atoms) on 4 vCPUs (AMD EPYC), summing to 6.0 min."]}}